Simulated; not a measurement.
{"formula": "PrAgSn", "space_group": "P6_3mc", "property": "orbital make-up of the electronic states", "method": {"name": "r²SCAN, with Löwdin's projections of the states", "program": "our DFT code", "known_error": "In our tests on 61 crystals, our DFT code and VASP agreed within 0.05 eV on a centre and 1 point on a share nine times in ten, but another choice of orbitals often changes a share by 10 to 60% of itself, and typically moves a centre by 0.1 eV, or by 0.3 for an early metal's d and 0.7 for a metal's p."}, "notes": ["Our DFT code projects the states on free atoms' orbitals, made orthogonal by Löwdin's method, and our own script averages over energy, so counts and shares are approximate.", "A shell's centre is the mean energy of the middle 80% of its filled states, over all its element's atoms, and its marks are the means around their 10% and 90% points. Its count includes its share of the bonds, so a formally empty shell has one too.", "Energies are from the Fermi level, and states are counted down to −12 eV, or −17 for Pr 5d, Sn 5s and Sn 5p. A shell may have gaps between its marks, so its centre is a mean and needn't be a level. Weight in a distant band can pull a mark far out, and the centre too.", "Densities of states are of both spins, and are converged to about 5%, except beside narrow peaks and in dips. Those at the Fermi level are averaged over about 0.1 eV, so beside a steep edge they take in its tail.", "The rest of the states lies in shells that aren't named, such as most elements' outer s, or in no orbital, as between the atoms. Most metals' empty p shells aren't projected on, so their neighbours' counts and shares take in part of that weight.", "The d shell of Pr is wide enough to take in part of the neighbours' states, so its weight in the filled states and at the Fermi level can be too high.", "These states are calculated without spin–orbit coupling, which would split Sn 5p.", "The remaining notes are on the crystal's structure and ground state.", "Pr is calculated as trivalent, with its 4f electrons held in the core, so their moment and levels are left out. Its PAW file is pslibrary's, regenerated with an added f projector that was set by agreement with VASP.", "The ground state's values with spin–orbit coupling are our DFT code's without it, plus the changes that VASP finds in r²SCAN, since our DFT code can't add it with our PAW files that hold 4f electrons in the core."], "caution": "The crystal's structure or ground state is in some doubt; see the notes after the results.", "values": {"filled_shells": {"Pr 5d": {"electrons_per_atom": 2.2, "centre_eV": -2.35, "lower_mark_eV": -6.5, "upper_mark_eV": -0.8}, "Ag 4d": {"electrons_per_atom": 9.7, "centre_eV": -5.28, "lower_mark_eV": -5.6, "upper_mark_eV": -4.6}, "Sn 5s": {"electrons_per_atom": 1.4, "centre_eV": -7.7, "lower_mark_eV": -8.4, "upper_mark_eV": -3.9}, "Sn 5p": {"electrons_per_atom": 3.2, "centre_eV": -2.21, "lower_mark_eV": -5.0, "upper_mark_eV": -1.0}}, "states_at_the_fermi_level_per_eV_per_atom": 0.13, "mean_states_per_eV_per_atom_in_ranges_from_the_fermi_level": {"−1.5 to 0 eV": 0.54, "−0.3 to 0 eV": 0.06, "0 to 0.3 eV": 0.31, "0 to 1.5 eV": 0.5}, "shares_at_the_fermi_level_percent": {"Pr 5d": 68, "Sn 5p": 19, "Ag 4d": 6, "the rest": 7}, "states_at_the_fermi_level_per_eV_per_atom_of_its_element": {"Pr 5d": 0.27, "Ag 4d": 0.023, "Sn 5s": 0.002, "Sn 5p": 0.072}}, "structure": {"cell": {"a": 4.798, "c": 7.776}, "sites": [["Pr", "2a", 0, 0, 0], ["Ag", "2b", "1/3", "2/3", 0.199], ["Sn", "2b", "1/3", "2/3", 0.7795]], "relaxed_in": "r²SCAN", "starting_structure": "a calculated one from the Materials Project"}, "ground_state": {"method": "r²SCAN", "program": "our DFT code", "energy_above_hull_meV_per_atom": 0, "magnetic_order_without_4f_moments": "none"}, "notes_on_the_results": {"notes": ["Within 1.5 eV of the Fermi level the density of states, per eV and atom and averaged over about 0.1 eV, is highest (1.41) at −1.20 eV. It stays above half of that from −1.48 to −0.93 eV. Within 1.5 eV of the Fermi level it is lowest (0.053) at −0.15 eV.", "The remaining notes are on the crystal's structure and ground state.", "Learned potentials relaxed some other structures of this formula and put them higher, and DFT didn't calculate them, so one may still be lower."]}, "run_times": {"this_property": ["Our DFT code, r²SCAN single point with density of states (6 atoms, 405 k-points, 2,304-point k-mesh for the density of states): 41 s on 4 vCPUs (AMD EPYC)."]}}